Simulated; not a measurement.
{"formula": "ZrNiRu2B", "space_group": "P4/mmm", "property": "Bader charges", "method": {"name": "r²SCAN, with Bader's analysis of the density", "program": "our DFT code", "known_error": "In our tests on over 100 crystals, our DFT code's and VASP's mean charges of an element differed by 0.01 e in the median, and by about 0.3 e at most, in perchlorates, where our DFT code's match a calculation with all the electrons."}, "notes": ["A Bader charge is not an oxidation state: in a salt it's usually smaller, and in an alloy it also counts how the atoms share the space.", "Our own script averages the atoms' charges, and gives any maximum of the density on a bond between two like atoms of a non-metal or metalloid to those atoms.", "Electrons between the atoms, as in an electride, count as an atom's unless the density has a maximum there."], "caution": "The crystal's structure or ground state is in some doubt; see the notes after the results.", "values": {"mean_charges_e": {"Zr": 1.75, "Ni": -0.24, "Ru": -0.59, "B": -0.32}, "mean_basin_volumes_Å3": {"Zr": 12.7, "Ni": 12.3, "Ru": 17.0, "B": 6.8}}, "structure": {"cell": {"a": 4.136, "c": 3.844}, "sites": [["Zr", "1a", 0, 0, 0], ["Ni", "1c", 0.5, 0.5, 0], ["Ru", "2e", 0, 0.5, 0.5], ["B", "1d", 0.5, 0.5, 0.5]], "relaxed_in": "r²SCAN", "starting_structure": "a calculated one from the Alexandria database"}, "ground_state": {"method": "r²SCAN", "program": "our DFT code", "energy_above_hull_meV_per_atom": 25, "magnetic_order": "ferromagnetic"}, "notes_on_the_results": {"notes": ["The remaining notes are on the crystal's structure and ground state.", "DFT often gives a metal weak moments that the real one lacks, so this one's may not be real."]}, "run_times": {"this_property": ["Our DFT code, r²SCAN single point with Bader charges (5 atoms, 1,458 k-points, spin-polarised): 47 s on 4 vCPUs (AMD EPYC)."]}}